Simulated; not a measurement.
{"material": "amorphous SiO₂/largely crystalline HfO₂ with an oxide layer of 50% Sn and 50% Ti, at 10.9×10¹⁴ cations/cm²", "family": "thinner and thicker dipole layers between amorphous silica and largely crystalline hafnia", "design": {"dopant": "Ti", "codopant": "Sn", "share": 50, "cations": 12}, "added_cations_1e14_per_cm2": {"Sn": 5.44, "Ti": 5.44}, "method": "Learned potentials made this structure. NEP89 quenched the two films, and PET-MAD relaxed them, and then, with every mass set to 25 u, melted the middle of the stack at 5000 K, held it at 3200 K for 4.5 ps, cooled it to 1400 K in 9 ps and then to 100 K, and relaxed it. r²SCAN at 500 eV (PAW, Γ point, dipole correction) then relaxed it for up to 12 steps, towards 0.12 eV/Å. Atoms tagged 0 stayed where the potentials put them, and those tagged 2 moved as one body. The undoped stacks' and crystalline oxides' values were calculated beforehand in the DFT code, with the same PAW files. A threshold shift is the vacuum step of a blank, which is the same stack with a layer of HfO₂, less this stack's. The blank's layer has as many cations as this one. What HSE06 adds to the blank is taken from a blank with eight. No cell was tested for whether bonds still join the silica to the hafnia.", "check_against_measurements": "At this dose the method failed its check. With La, Al and Y, mean shifts from the blank were 0.37 V off, where predicting no shift gives 0.29, though the three came out in the measured order. From the stack with no layer, which wasn't the check's zero, they were 0.20 V off. The measured values were interpolated or scaled from other doses, and the other elements and quantities are unchecked at this one. No measured shift was compared for Sn. Measured with Ti alone, in other stacks: about +0.25 V for 1 nm of its oxide (Maeng et al., Applied Physics Letters 96, 082905, 2010).", "limits": "There is no silicon channel, gate metal or fixed charge, and the layer was put at the interface by hand. The potentials have no explicit long-range electrostatics. PET-MAD's energies favour large dipoles more than r²SCAN's do, so it probably exaggerates differences between layers. The slab's free faces can set its gap. The melt's height is fixed by an assumed volume for each oxide, which the added thickness mostly repeats.", "note": "This is one small glass. Its step scatters from glass to glass by 0.6 to 1.2 V, depending on the layer, so only the mean of many is a prediction. A state's shares are as the DFT code divides it among the atoms, and another division would give other shares.", "zero_of_the_shifts": "The blank only adds HfO₂ to HfO₂, which should shift nothing, yet its vacuum step lies 0.41 ± 0.05 V from that of the stack with no layer, for an unknown cause. So the zero of these shifts is unsure by about that much, and those from the blank were mostly more negative than the measured ones. This layer's mean shift is negative from the blank and positive from the stack with no layer, so the calculation doesn't show which way it moves a threshold.", "threshold_shift_of_all_cells_V": {"mean": -0.137, "standard_error": 0.065, "cells": 120, "mean_from_the_stack_with_no_layer": 0.294}, "r2SCAN": {"vacuum_step_hafnia_less_silica_eV": -1.715, "slab_gap_eV": 2.891, "highest_filled_state_shares": {"Si": 0.0, "O": 0.94, "Hf": 0.02, "Ti": 0.03, "Sn": 0.0}, "lowest_empty_state_shares": {"Si": 0.01, "O": 0.44, "Hf": 0.02, "Ti": 0.3, "Sn": 0.23}, "threshold_shift_V": -0.361, "largest_force_left_eV_per_angstrom": 0.084, "dopants": {"Sn": {"effective_coordination_number": 5.2, "oxygen_bond_angstrom": 2.043, "share_of_its_oxygens_on_Si": 0.32, "share_of_its_oxygens_on_Hf": 0.32}, "Ti": {"effective_coordination_number": 4.65, "oxygen_bond_angstrom": 1.888, "share_of_its_oxygens_on_Si": 0.21, "share_of_its_oxygens_on_Hf": 0.26}}, "Si_O_Si_bridges": 43, "oxygens_on_one_Si": 11, "O_O_bonds": 0}, "structure_from_the_learned_potentials": {"cell_angstrom": [10.5, 10.5, 30.0], "elements": "Si Si Si O O Si O Si O O O O O Si O Si O Si O O O Si O O Si O O O O O Si Si Si O Si Si O Si O O O O Si O Si O O O O O Si Si O O O Si Si O O O Si O O Si O O O O O O O O Hf O O O Hf O O O O O O O O O O O Hf Hf O O O O Hf O Hf Hf Hf Hf Hf O O O O Hf O Hf O Hf Hf O O O O Hf O O Hf O Hf Hf Hf O O Hf Hf O Hf Hf O O O O Hf O O O O O O O O O Ti O O Ti Sn Sn Sn O Ti O O Ti O Sn O O O Sn Ti O O O Ti O O O O O O O O O Sn O O O", "tags": "100000100111101010100010000011111100110000011010001111111110111101101000122212212212222111111221112121211212122211211122211221112212212111221221111111111111111111111111111111111111", "positions_angstrom": [[6.596, 3.672, 12.192], [4.351, 6.326, 8.64], [2.448, 8.462, 7.791], [2.838, 4.144, 5.951], [7.627, 9.33, 5.093], [5.653, 1.527, 7.54], [5.264, 0.616, 8.809], [7.677, 0.293, 5.788], [6.146, 0.677, 6.221], [1.331, 0.739, 15.839], [8.073, 7.004, 12.688], [3.908, 6.588, 10.189], [2.505, 8.795, 16.468], [7.079, 5.138, 5.893], [3.375, 7.751, 12.517], [1.261, 4.443, 6.201], [1.423, 4.535, 14.603], [0.442, 7.311, 6.142], [4.144, 9.32, 10.569], [1.574, 8.473, 6.408], [0.241, 3.421, 5.4], [9.214, 2.897, 5.716], [7.231, 2.896, 10.922], [8.537, 1.519, 5.057], [8.112, 7.9, 5.723], [5.745, 7.101, 8.482], [7.882, 7.853, 7.344], [10.353, 6.924, 7.592], [9.45, 3.856, 9.835], [6.368, 0.18, 16.091], [0.206, 7.33, 9.168], [1.751, 1.661, 10.763], [7.072, 6.614, 11.444], [0.492, 5.878, 9.876], [7.291, 6.694, 8.333], [4.309, 4.074, 6.629], [5.888, 7.715, 11.515], [1.952, 8.337, 13.018], [3.362, 9.729, 8.139], [4.557, 2.524, 6.942], [8.149, 4.062, 5.332], [8.451, 0.153, 7.205], [8.473, 1.536, 8.074], [7.765, 6.573, 9.912], [3.95, 10.458, 9.448], [7.405, 5.312, 7.485], [1.531, 8.255, 9.084], [3.285, 7.091, 7.705], [7.002, 2.208, 8.143], [9.685, 7.836, 5.289], [4.314, 7.825, 11.189], [8.782, 2.589, 10.604], [5.037, 8.419, 14.868], [5.459, 2.792, 12.938], [9.477, 2.135, 11.992], [9.11, 0.908, 13.012], [10.476, 9.518, 11.034], [8.92, 1.314, 9.594], [9.438, 10.042, 12.177], [4.376, 4.826, 8.064], [10.272, 1.789, 15.853], [1.174, 7.606, 14.236], [3.118, 1.2, 10.033], [0.462, 4.299, 9.377], [0.984, 4.418, 7.82], [1.338, 3.098, 10.078], [1.038, 8.506, 11.717], [9.368, 2.627, 7.314], [0.765, 0.368, 10.524], [7.318, 6.586, 5.159], [1.026, 5.926, 5.563], [5.529, 4.662, 5.704], [1.482, 9.768, 20.869], [3.875, 6.321, 23.121], [6.362, 1.075, 24.88], [3.875, 9.821, 23.122], [6.606, 2.824, 20.76], [6.404, 6.322, 22.923], [1.157, 6.317, 22.944], [5.264, 4.563, 21.232], [6.361, 4.573, 24.877], [3.562, 1.067, 24.941], [7.853, 0.973, 20.826], [8.802, 8.069, 24.943], [1.116, 4.568, 24.9], [6.362, 8.078, 24.873], [9.131, 2.814, 23.128], [9.219, 9.055, 14.962], [6.69, 9.844, 20.856], [4.237, 8.119, 19.546], [5.35, 8.054, 21.252], [0.054, 4.626, 21.178], [1.993, 9.853, 13.734], [6.404, 9.828, 22.919], [2.413, 6.318, 24.524], [5.392, 9.892, 19.359], [1.498, 6.335, 20.855], [9.204, 4.455, 19.478], [10.249, 1.066, 23.423], [9.31, 1.091, 19.417], [7.654, 9.819, 24.508], [2.634, 7.986, 21.096], [1.158, 9.819, 22.942], [0.052, 9.887, 19.455], [2.591, 1.021, 21.141], [2.413, 2.817, 24.523], [4.87, 8.143, 17.473], [10.246, 4.566, 23.426], [7.869, 8.212, 20.945], [7.654, 6.319, 24.51], [2.413, 9.818, 24.524], [9.131, 9.817, 23.126], [0.032, 8.043, 21.294], [5.314, 1.074, 21.287], [6.406, 2.817, 22.92], [1.352, 2.727, 20.796], [10.473, 2.765, 19.337], [4.314, 0.518, 14.525], [7.654, 2.816, 24.509], [3.562, 8.068, 24.94], [4.993, 4.571, 23.404], [4.131, 4.628, 19.366], [6.781, 6.298, 20.815], [1.159, 2.813, 22.941], [3.877, 2.82, 23.124], [9.359, 8.116, 19.533], [4.001, 0.944, 19.616], [0.389, 6.705, 19.204], [4.992, 8.072, 23.402], [4.994, 1.071, 23.403], [2.866, 9.672, 19.314], [1.118, 8.07, 24.9], [8.8, 4.566, 24.941], [9.352, 5.797, 15.008], [10.247, 8.069, 23.426], [7.77, 4.52, 21.04], [0.006, 1.121, 21.264], [9.385, 0.891, 16.959], [1.118, 1.07, 24.9], [8.804, 1.065, 24.942], [2.562, 4.522, 20.62], [9.132, 6.318, 23.131], [3.56, 4.57, 24.938], [3.415, 3.973, 17.462], [7.789, 4.259, 15.012], [10.113, 1.124, 14.295], [2.029, 1.97, 12.331], [0.042, 4.684, 16.029], [1.617, 7.345, 17.651], [2.486, 1.295, 14.076], [0.74, 9.215, 15.417], [3.176, 2.748, 15.307], [5.53, 7.12, 15.894], [6.55, 3.129, 15.623], [9.779, 8.47, 9.95], [2.872, 4.693, 15.609], [0.825, 2.852, 16.681], [4.415, 9.772, 16.269], [10.464, 8.351, 17.16], [7.794, 3.878, 13.298], [7.592, 0.83, 13.531], [8.097, 9.743, 16.604], [8.312, 7.184, 14.543], [8.153, 9.702, 18.662], [9.608, 4.854, 17.557], [2.931, 6.564, 18.982], [2.617, 2.3, 17.187], [7.4, 7.891, 16.192], [5.403, 6.235, 19.319], [1.571, 5.64, 16.721], [4.197, 5.894, 15.526], [3.863, 0.87, 17.399], [8.275, 6.351, 19.372], [2.436, 2.233, 19.032], [6.849, 5.956, 14.934], [7.979, 2.823, 19.179], [6.038, 1.581, 14.487], [9.338, 3.178, 15.471], [5.086, 2.801, 19.372], [6.296, 5.187, 11.687]]}, "structure_after_r2SCAN": {"cell_angstrom": [10.5, 10.5, 30.0], "elements": "Si Si Si O O Si O Si O O O O O Si O Si O Si O O O Si O O Si O O O O O Si Si Si O Si Si O Si O O O O Si O Si O O O O O Si Si O O O Si Si O O O Si O O Si O O O O O O O O Hf O O O Hf O O O O O O O O O O O Hf Hf O O O O Hf O Hf Hf Hf Hf Hf O O O O Hf O Hf O Hf Hf O O O O Hf O O Hf O Hf Hf Hf O O Hf Hf O Hf Hf O O O O Hf O O O O O O O O O Ti O O Ti Sn Sn Sn O Ti O O Ti O Sn O O O Sn Ti O O O Ti O O O O O O O O O Sn O O O", "tags": "100000100111101010100010000011111100110000011010001111111110111101101000122212212212222111111221112121211212122211211122211221112212212111221221111111111111111111111111111111111111", "positions_angstrom": [[6.764, 3.737, 12.176], [4.351, 6.326, 8.64], [2.448, 8.462, 7.791], [2.838, 4.144, 5.951], [7.627, 9.33, 5.093], [5.653, 1.527, 7.54], [5.328, 0.561, 8.785], [7.677, 0.293, 5.788], [6.146, 0.677, 6.221], [1.718, 0.735, 15.663], [8.254, 7.079, 12.589], [3.959, 6.57, 10.194], [2.884, 8.77, 16.196], [7.079, 5.138, 5.893], [3.517, 7.677, 12.481], [1.261, 4.443, 6.201], [1.858, 4.44, 14.274], [0.442, 7.311, 6.142], [4.188, 9.312, 10.557], [1.574, 8.473, 6.408], [0.241, 3.421, 5.4], [9.214, 2.897, 5.716], [7.325, 2.905, 10.912], [8.537, 1.519, 5.057], [8.112, 7.9, 5.723], [5.745, 7.101, 8.482], [7.882, 7.853, 7.344], [10.353, 6.924, 7.592], [9.501, 3.87, 9.813], [6.664, 0.202, 15.983], [0.22, 7.317, 9.157], [1.833, 1.668, 10.685], [7.2, 6.664, 11.402], [0.54, 5.883, 9.88], [7.291, 6.694, 8.333], [4.309, 4.074, 6.629], [6.007, 7.751, 11.442], [2.106, 8.306, 12.906], [3.362, 9.729, 8.139], [4.557, 2.524, 6.942], [8.149, 4.062, 5.332], [8.451, 0.153, 7.205], [8.473, 1.536, 8.074], [7.846, 6.58, 9.872], [4.003, 10.44, 9.422], [7.405, 5.312, 7.485], [1.541, 8.247, 9.08], [3.285, 7.091, 7.705], [7.002, 2.208, 8.143], [9.685, 7.836, 5.289], [4.427, 7.815, 11.15], [8.869, 2.593, 10.576], [5.464, 8.398, 14.575], [5.641, 2.878, 12.96], [9.644, 2.154, 11.922], [9.342, 0.921, 12.943], [10.584, 9.508, 10.968], [8.963, 1.31, 9.579], [9.565, 10.041, 12.114], [4.376, 4.826, 8.064], [10.677, 1.799, 15.643], [1.345, 7.614, 14.149], [3.208, 1.22, 9.969], [0.506, 4.311, 9.372], [0.984, 4.418, 7.82], [1.396, 3.104, 10.039], [1.152, 8.49, 11.643], [9.368, 2.627, 7.314], [0.869, 0.356, 10.45], [7.318, 6.586, 5.159], [1.026, 5.926, 5.563], [5.529, 4.662, 5.704], [2.05, 9.733, 20.523], [4.512, 6.264, 22.775], [6.999, 1.018, 24.534], [4.512, 9.764, 22.777], [7.202, 2.774, 20.412], [7.041, 6.265, 22.578], [1.794, 6.26, 22.599], [5.871, 4.495, 20.882], [6.998, 4.516, 24.532], [4.2, 1.011, 24.595], [8.439, 0.935, 20.524], [9.439, 8.012, 24.598], [1.754, 4.511, 24.555], [6.999, 8.021, 24.528], [9.768, 2.758, 22.783], [9.555, 9.08, 14.861], [7.286, 9.784, 20.475], [4.767, 8.053, 19.255], [5.961, 7.997, 20.905], [0.665, 4.572, 20.852], [2.256, 9.825, 13.572], [7.041, 9.772, 22.574], [3.051, 6.262, 24.178], [5.929, 9.814, 19.006], [2.098, 6.268, 20.528], [9.791, 4.42, 19.142], [10.886, 1.009, 23.078], [9.877, 1.062, 19.12], [8.292, 9.763, 24.162], [3.236, 7.929, 20.768], [1.796, 9.763, 22.597], [0.6, 9.854, 19.126], [3.186, 0.973, 20.799], [3.05, 2.76, 24.178], [5.207, 8.062, 17.161], [10.883, 4.509, 23.08], [8.47, 8.157, 20.616], [8.292, 6.262, 24.165], [3.05, 9.762, 24.179], [9.768, 9.76, 22.781], [0.648, 7.988, 20.936], [5.912, 1.015, 20.925], [7.043, 2.761, 22.575], [1.94, 2.703, 20.476], [11.055, 2.726, 19.016], [4.664, 0.433, 14.265], [8.291, 2.759, 24.164], [4.199, 8.012, 24.594], [5.63, 4.514, 23.059], [4.705, 4.545, 19.036], [7.365, 6.252, 20.458], [1.796, 2.756, 22.596], [4.514, 2.763, 22.779], [9.95, 8.051, 19.192], [4.573, 0.905, 19.286], [0.938, 6.569, 18.899], [5.629, 8.016, 23.056], [5.631, 1.014, 23.058], [3.406, 9.623, 18.982], [1.755, 8.013, 24.555], [9.438, 4.509, 24.596], [9.752, 5.794, 14.714], [10.884, 8.012, 23.08], [8.373, 4.478, 20.694], [0.621, 1.068, 20.928], [9.8, 0.893, 16.758], [1.755, 1.013, 24.555], [9.441, 1.008, 24.597], [3.178, 4.48, 20.341], [9.769, 6.261, 22.786], [4.198, 4.513, 24.593], [3.922, 3.971, 17.114], [8.17, 4.24, 14.92], [10.459, 1.061, 14.139], [2.165, 1.976, 12.243], [0.493, 4.698, 15.648], [2.133, 7.262, 17.359], [2.845, 1.236, 13.87], [1.055, 9.254, 15.308], [3.643, 2.679, 15.041], [5.9, 7.094, 15.623], [6.925, 3.147, 15.586], [9.812, 8.469, 9.938], [3.332, 4.643, 15.276], [1.273, 2.872, 16.402], [4.768, 9.706, 15.996], [10.913, 8.246, 17.004], [8.03, 3.903, 13.204], [7.867, 0.901, 13.566], [8.396, 9.792, 16.412], [8.684, 7.205, 14.397], [8.636, 9.68, 18.429], [10.074, 4.834, 17.203], [3.462, 6.486, 18.663], [3.053, 2.301, 16.91], [7.74, 7.92, 16.012], [5.958, 6.166, 18.969], [2.044, 5.612, 16.36], [4.608, 5.864, 15.088], [4.262, 0.84, 17.09], [8.836, 6.311, 19.029], [3.059, 2.299, 18.761], [7.276, 5.932, 14.862], [8.561, 2.785, 18.844], [6.279, 1.652, 14.448], [9.756, 3.164, 15.211], [5.688, 2.739, 19.005], [6.437, 5.246, 11.703]]}, "run_times": ["melt and quench of 2 cells with the learned potential PET-MAD, 64 runs (180 atoms): 2,502 to 6,397 s each on 4 vCPUs (AMD EPYC, Intel Xeon).", "r²SCAN relaxation, 127 runs (180 atoms): 124 to 801 s each on 16 vCPUs (AMD EPYC, Intel Xeon).", "HSE06 single point, 4 runs (180 atoms): 538 to 1,555 s each on 16 vCPUs (AMD EPYC, Intel Xeon)."]}